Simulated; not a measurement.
{"material": "amorphous Hf₆₀Si₂₁Al₁₉ oxide", "family": "amorphous high-κ oxides", "design": {"base": "Hf", "second": "Al", "second_percent": 19, "third": "Si", "third_percent": 21, "fourth": null, "fourth_percent": 0, "nitrogen": 0}, "nominal_atomic_percent": {"Al": 6.54, "Hf": 20.65, "O": 65.58, "Si": 7.23}, "method": "The learned potential PET-MAD-S 1.6 cooled 6 melts of about 99 atoms (starting temperature 4000 to 4400 K) at 88 to 96 K/ps, with its pressure corrected to DFT's, to 45% of their starting temperature, and then to 300 K in a few ps. r²SCAN+rVV10 then relaxed each glass's atoms and volume at 0 K. Springs kept the hot anions from pairing. So fast a quench leaves more disorder than a real glass has, and the composition may really crystallise or unmix. VASP then calculated the cells in r²SCAN+rVV10 at one k-point, without spin. A cell counts as relaxed if no force is over 0.15 eV/Å. A learned potential proposes how the ions follow a strain or a field, and directions in which it slides are pinned. That can leave one cell's modulus a fifth too high. The moduli are Voigt's averages, an upper bound. Neighbours are counted within 1.32 times the cation's usual distance to its three nearest anions, and their means are over the cations. The mean bond length averages each kind of bond's median. The formation energy is from the elements' crystals and molecules, whose runs had their own cutoff and k-meshes, with no correction. The electrons' responses are plain r²SCAN's. The spectrum is of independent electrons on a finer mesh, with the empty bands raised by HSE06's shift. Tauc's line is fitted where α is 30,000 to 200,000 per cm, and no gap is given where it ends well below the cells' lowest transitions. The index is at 633 nm, from ε∞ in a finite field, with that spectrum's dispersion.", "check_against_measurements": {"summary": "Against measurements on dense films and bulk glasses of oxides and oxynitrides, this method's mean error, and its root-mean-square error in a change, were: density 1% low and 5% (45 cases); Young's modulus 18% low and 21% (29 cases); index 1% high and 3% (34 cases); dielectric constant κ 3% low and 37% (76 cases); Tauc gap 13% low and 23% (31 cases, and 1 with no value). Over amorphous materials of all sorts, they were 1% high and 2% for 50 bond lengths, and 1% high and 13% for 53 coordination numbers. No formation energy or thermal conductivity was compared.", "properties": {"density": {"bar": "met", "least_change_taken_as_resolved": "12%"}, "Young's modulus": {"bar": "missed, with an error in a change of 21% (23% among films), against a bar of 11% and 64% for predicting no change", "least_change_taken_as_resolved": "26%"}, "refractive index": {"bar": "missed, with an error in a change of 4.1% among films, against a bar of 3.5% and 19% for predicting no change", "least_change_taken_as_resolved": "7%"}, "dielectric constant κ": {"bar": "missed, with an error in a change of 37% (45% among films), against a bar of 15% and 90% for predicting no change", "least_change_taken_as_resolved": "57%"}, "Tauc gap": {"bar": "missed, with an error in a change of 23%, against a bar of 9% and 39% for predicting no change", "least_change_taken_as_resolved": "26%"}, "mean bond length": {"bar": "missed, with an error in a change of 2.7% among films, against a bar of 2% and 22% for predicting no change", "least_change_taken_as_resolved": "4%"}, "mean coordination number": {"bar": "missed, with an error in a change of 13% (15% among films), against a bar of 10% and 69% for predicting no change", "least_change_taken_as_resolved": "17%"}}}, "density_g_per_cm3": {"mean": 6.858, "standard_error": 0.086, "cells": 6}, "youngs_modulus_gpa": {"mean": 124.634, "standard_error": 3.143, "cells": 5}, "refractive_index": {"mean": 1.892, "standard_error": 0.014, "cells": 4}, "static_dielectric_constant": {"mean": 13.288, "standard_error": 0.434, "cells": 4}, "tauc_gap_ev": {"mean": 5.751, "standard_error": 0.041, "cells": 4}, "mean_coordination": {"mean": 5.5, "standard_error": 0.039, "cells": 6}, "mean_bond_length_angstrom": {"mean": 1.988, "standard_error": 0.004, "cells": 6}, "formation_energy_ev_per_atom": {"mean": -3.449, "standard_error": 0.006, "cells": 6}, "reuss_lower_bound_on_youngs_modulus_gpa": 105.402, "neighbours": {"Al": {"O": {"number": 4.447, "median_distance_angstrom": 1.796}}, "Hf": {"O": {"number": 6.333, "median_distance_angstrom": 2.109}}, "O": {"Al": {"number": 0.434, "median_distance_angstrom": 1.796}, "Hf": {"number": 2.003, "median_distance_angstrom": 2.109}, "Si": {"number": 0.447, "median_distance_angstrom": 1.634}}, "Si": {"O": {"number": 4.047, "median_distance_angstrom": 1.634}}}, "spectrum": {"note": "Near and below the gap it includes the defect states that so fast a quench leaves.", "photon_energy_ev": [4.8, 5.3, 5.8, 6.3, 6.8, 7.3, 7.8, 8.3, 8.8], "epsilon_2": [0.0, 0.001, 0.037, 0.29, 0.915, 1.958, 3.053, 3.713, 3.917]}, "notes_on_the_results": {"remarks": ["Cell 1 gave no elastic constants. They came out unstable, which this method's noise can cause.", "HSE06's highest filled and lowest empty levels at Γ, which may be a defect's, lie 5.66, 5.74, 5.14, 5.31 eV apart in the cells. It puts the six levels on each side of the gap 1.15 eV further apart, on average, than r²SCAN does.", "Tauc's line is fitted to the cells' mean r²SCAN spectrum of independent electrons, raised by that much, where α is 30,000 to 200,000 cm⁻¹. α first reaches 10,000 cm⁻¹ at 5.95 eV and 100,000 cm⁻¹ at 6.70 eV.", "The cells' own indices are 1.869, 1.918, 1.866, 1.915, and those cells' mean density is 6.851 g/cm³."]}, "run_times": ["melt and quench on the learned potential PET-MAD-S 1.6 (with VASP's single points, to correct its pressure), 6 runs (96 to 102 atoms): 6,783 to 8,876 s each on 4 vCPUs (AMD EPYC).", "r²SCAN+rVV10 relaxation in VASP, 6 runs (96 to 102 atoms): 219 to 592 s each on 16 vCPUs (AMD EPYC, Intel Xeon).", "r²SCAN response to a field in VASP, 4 runs (96 to 102 atoms): 709 to 2,351 s each on 16 vCPUs (AMD EPYC, Intel Xeon).", "r²SCAN+rVV10 force constants in VASP, 4 runs (96 to 102 atoms): 516 to 931 s each on 16 vCPUs (AMD EPYC, Intel Xeon).", "r²SCAN+rVV10 elastic constants in VASP, with no result: 1,104 s on 16 vCPUs (AMD EPYC).", "HSE06 levels in VASP, 4 runs (96 to 102 atoms): 161 to 242 s each on 16 vCPUs (AMD EPYC).", "r²SCAN optical spectrum in VASP, 4 runs (96 to 102 atoms): 413 to 961 s each on 16 vCPUs (AMD EPYC, Intel Xeon).", "r²SCAN+rVV10 elastic constants in VASP, 5 runs (96 to 102 atoms): 787 to 1,695 s each on 16 vCPUs (AMD EPYC, Intel Xeon)."]}